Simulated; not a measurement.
{"step": "CH3C* → CH2C* + H*", "face": "η₂-CuAl(001)", "about": "Part of a network of reactions for the thermal atomic layer deposition of CuAl on itself. The slab was cut from the crystal at rev-vdW-DF2's lattice (a = 12.064, b = 4.085, c = 6.914 Å), and is 11.3 Å thick, with its lowest 70% of atoms held and Al and Cu outermost. That cell is monoclinic, with β = 124.9°. In rev-vdW-DF2 it had the lowest surface energy of 43 endings of 6 low-index faces that aren't polar, each in its smallest cell, at chemical potentials midway between those of the film's equilibria with its two neighbouring solids. In rev-vdW-DF2's tests of this slab with Cl, CO and an adatom, a finer k-mesh than the energies' moved an energy of adsorption by up to 0.02 eV (1.6%), a wider cell (where the site was the same) by 0.01 eV (1.1%), and more held layers by 0.05 eV (3.6%), where the percentages are of those energies' mean size. The film is taken to be this form of the crystal, though it may grow in another, or be amorphous.", "method": "Plane-wave PAW DFT in our DFT code. rev-vdW-DF2 made the structures and vibrations, from starts that learned potentials proposed, and r²SCAN+rVV10, optB88-vdW and RPBE are single points on those structures. optB88-vdW is close kin to rev-vdW-DF2, so their agreement shows little, and RPBE has no dispersion, so it binds large fragments too weakly. A star marks what is adsorbed. Each fragment is alone in its cell on a clean face, where a film that grows is crowded and rough. Energies are electronic, with no zero-point energy unless they say so. The slab is Al60Cu55, with its lowest 80 atoms held, in a cell of 1.23 nm² by 27.5 Å, with a dipole correction. Its k-mesh is 2×2 shifted for structures and 3×3 shifted for energies, which are extrapolated from a Gaussian smearing of 0.2 eV. Each energy had a search for lower electronic states. rev-vdW-DF2's also tested for a magnet, and the other methods have spin only where it found one. Wavenumbers are with the slab held still, so by the reduced mass the stretch of a bond to one of its atoms is too low, by up to about half where that atom is much the lighter. Reactants and products are each at their lowest found, and apart, from runs that aren't among those timed here. Atoms count as bonded within 1.22 times the sum of their covalent radii plus 0.1 Å, and hollows of different stacking aren't told apart.", "search": "The learned potential PET-MAD began 18 scans and 40 guesses with the bonds half made, and refined the lowest, which it also tried at 24 other places. Another learned potential climbed from 32 copies of the lowest tops. DFT tried 2 of the lowest paths, and a lower one may exist. Moves between sites and conformers are taken to be faster than the step. One calculator jumped between all these structures, which is the likely cause of any warning on its trajectory's energy.", "known_errors": ["Against 15 barriers of small molecules on Ru, Rh, Ir and NiAl, derived from measurements (three are those of functionals that match molecular beams, one of them RPBE), the mean absolute error was 0.41 eV (46% of the mean size) in rev-vdW-DF2, 0.50 (55%) in r²SCAN+rVV10, 0.35 (39%) in optB88-vdW and 0.16 (18%) in RPBE. On average rev-vdW-DF2 put the 7 from the gas 0.56 eV (77%) too low, the 5 splittings on the surface 0.29 eV (31%) too low and the 3 recombinations 0.28 eV (22%) too high. In rev-vdW-DF2, 29 differences between them of over 0.2 eV (0.87 on average) were 58% off, and 86% had the right sign. So rev-vdW-DF2 missed our pass mark (0.2 eV and 25%, with differences under 50% off and 85% right in sign). RPBE met it. Trends between faces are barely tested. No measured case had a halogen, a precursor or a large ligand, or was on Mo or a silicide.", "A random 162 steps were searched again on PET-MAD alone, about three times as hard and from another seed. In rev-vdW-DF2 its top was over 0.1 eV lower (about 14% of a typical barrier) in 24, and that much higher in 11. Only 10 of the lower ones were converged saddles that lead to the products, and those were at most 0.5 eV lower.", "As a test of the program alone, VASP made r²SCAN+rVV10 single points on the same structures for 1099 steps of smaller fragments without spin. Its barriers differed from our DFT code's by a mean 0.004 eV (0.6% of their mean size), and by at most 0.03."], "outcome": "The top is a saddle that was converged on DFT's forces, with a negative curvature along its mode. DFT relaxations from its two sides gave the structures before and after it. Those could stop at 0.05 eV/Å, so either may be a shelf and no true minimum.", "top_above_the_reactants_eV": {"rev-vdW-DF2": 1.28, "r²SCAN+rVV10": 1.32, "optB88-vdW": 1.27, "RPBE": 1.38, "range": "0.11 eV, 8% of their mean size (0.05 eV without RPBE)"}, "reaction_energy_eV": {"rev-vdW-DF2": 0.47, "r²SCAN+rVV10": 0.75, "optB88-vdW": 0.31, "RPBE": 0.44, "range": "0.44 eV, 89% of their mean size (0.44 eV without RPBE)", "signs": "agree"}, "rates": {"about": "By transition-state theory, at kT/h over the highest in free energy of the top and the two sides, with no tunnelling, diffusion or count of equivalent paths. Where two fragments meet, a constant is per site, and is to be multiplied by both coverages. The adsorbate's atoms vibrate harmonically on a rigid slab, with imaginary modes and those under 50 cm⁻¹ raised to that, which understates the entropy of what is loosely bound.", "°C": [200, 300, 400], "forward": {"rev-vdW-DF2_zero_point_change_to_the_top_eV": -0.15, "rev-vdW-DF2_prefactor_over_the_top_at_300_°C_per_s": "1.1e+12", "log10_rate_constant_per_s": {"rev-vdW-DF2": [0.0, 2.1, 3.6], "r²SCAN+rVV10": [-0.4, 1.8, 3.3], "optB88-vdW": [0.1, 2.2, 3.7], "RPBE": [-1.1, 1.2, 2.9], "range": [1.2, 1.0, 0.8], "range_without_RPBE": [0.5, 0.4, 0.4]}}, "backward": {"rev-vdW-DF2_zero_point_change_to_the_top_eV": -0.01, "rev-vdW-DF2_prefactor_over_the_top_at_300_°C_per_s": "1.9e+12", "log10_rate_constant_per_s": {"rev-vdW-DF2": [3.8, 5.3, 6.3], "r²SCAN+rVV10": [6.4, 7.4, 8.2], "optB88-vdW": [2.2, 3.9, 5.2], "RPBE": [2.4, 4.2, 5.4], "range": [4.2, 3.5, 3.0], "range_without_RPBE": [4.2, 3.5, 3.0]}}}, "in_rev-vdW-DF2": {"apart": {"CH3C*": "C to 2 Al and 2 Cu", "CH2C*": "C to 2 Al", "H*": "H to 1 Al"}, "along_the_path": {"before": {"eV_against_the_top_on_the_structures_mesh": -1.28, "parting_C2–H3_Å": 1.1, "bonded": "C to 2 Al and 2 Cu"}, "top": {"eV_against_the_top_on_the_structures_mesh": 0.0, "parting_C2–H3_Å": 1.83, "bonded": "C to 2 Al and 2 Cu; C to 1 Al; H to 1 Al"}, "after": {"eV_against_the_top_on_the_structures_mesh": -0.48, "parting_C2–H3_Å": 3.71, "bonded": "C to 2 Al and 2 Cu; C to 1 Al; H to 1 Al"}}, "at_the_top": {"bonds_to_the_slab_Å": {"C1–Al(s)": [1.93, 2.06], "C1–Cu(s)": [2.13, 2.13], "C2–Al(s)": [2.36], "H3–Al(s)": [1.68]}, "own_bonds_Å": {"C1–C2": 1.41, "C2–H4": 1.1, "C2–H5": 1.1}, "bader_charge_e": -1.9, "bader_charges_e": {"C1": -1.4, "C2": -0.05, "H3": -0.54, "H4": 0.04, "H5": 0.04}, "work_function_eV": {"clean": 4.09, "with_it": 3.9}, "d_band_centre_of_the_bonded_atoms_when_clean_eV": -3.45, "largest_move_of_a_slab_atom_Å": 0.57, "wavenumbers_cm-1": "628i 181 255 306 344 407 553 740 1018 1041 1268 1436 1565 2967 3036", "structure_Å": "C1 0.00 0.00 1.01; C2 0.30 0.52 2.29; H3 1.22 2.07 1.96; H4 1.15 0.14 2.88; H5 -0.44 1.07 2.88; Al(s) -0.84 -1.42 0.00; Cu(s) 1.65 -0.86 -0.02; Cu(s) -1.55 1.03 -0.02; Al(s) 0.99 1.68 0.35"}}, "run_times": ["a search for a fragment's poses with the learned potential PET-MAD (120 atoms): 302 s on 16 vCPUs (AMD EPYC).", "a search for a step's saddles with the learned potential PET-MAD (120 atoms): 679 s on 16 vCPUs (AMD EPYC).", "rev-vdW-DF2 search for a saddle and its ends in our DFT code, with the learned potential PET-MAD choosing the steps (120 atoms): 1,055 s on 16 vCPUs (AMD EPYC).", "rev-vdW-DF2 relaxation of a slab in our DFT code (115 atoms): 109 s on 16 vCPUs (Intel Xeon).", "rev-vdW-DF2 single point on a slab in our DFT code, with a search for lower electronic states, 3 runs (115 to 120 atoms): 61 to 2,093 s each on 16 vCPUs (Intel Xeon).", "r²SCAN+rVV10 single point on a slab in our DFT code, with a search for lower electronic states, 2 runs (115 to 120 atoms): 171 to 289 s each on 16 vCPUs (AMD EPYC, Intel Xeon).", "optB88-vdW single point on a slab in our DFT code, with a search for lower electronic states, 2 runs (115 to 120 atoms): 266 to 479 s each on 16 vCPUs (Intel Xeon).", "RPBE single point on a slab in our DFT code, with a search for lower electronic states, 2 runs (115 to 120 atoms): 43 to 53 s each on 16 vCPUs (AMD EPYC, Intel Xeon).", "searches for saddles and their ends with a learned potential, and not DFT (120 atoms): 20 s on one shared H100.", "rev-vdW-DF2 force constants of an adsorbate by finite differences in our DFT code (120 atoms): 1,258 s on 16 vCPUs (AMD EPYC)."]}